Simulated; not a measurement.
{"material": "AgZn", "family": "alloyed compounds of solder joints and wire bonds", "design": {"compound": "AgZn", "pad_additive": "none", "pad_percent": 40, "solder_additive": "none", "solder_percent": 20}, "formula": "AgZn", "started_from": "a measured structure of the plain compound (Wyckoff, Crystal Structures, volume 1, 1963; Crystallography Open Database 9008800)", "space_group_of_that_start": "Pm-3m", "method": "r²SCAN, at 0 K, with the cell and atoms relaxed and without spin–orbit coupling", "check_against_measurements": {"summary": "For plain compounds the change of volume passed its check against diffraction, where differences between two missed by 1.6 percentage points (root mean square, 106 crystals), or 2.1 for those of Fe and Co (19). So did an additive's effect on it in alloys without Fe or Co, missing by 0.8 in 10 series. The heat was compared with calorimetry on 52 crystals, and on 11 additions, whose effects it missed by 3.7 kJ for each mole of atoms, against a bar of 2.5, and the energy above rivals is unchecked.", "properties": {"change of volume": {"bar": "missed, with an error in an additive's effect of 1.01 percentage points in alloys with Fe or Co, the only ones that missed, against a bar of 1 and 1.7 for predicting no change", "least_change_taken_as_resolved": "2.2 percentage points"}, "heat of reaction": {"bar": "missed, with an error in a change of 11 kJ for each mole of atoms, against a bar of 8 and 27 for predicting no change", "least_change_taken_as_resolved": "11.1 kJ/mol of atoms"}}}, "warnings": "The compound is in the lowest of the ordered structures that were tried, which isn't always the one that is known, and it may form only when hot or under pressure. Most measured compounds of Cu, Ni, Fe and Co give out more heat than is calculated, so a positive heat needn't mean that one doesn't form. The rivals are the elements and a list of binary compounds, calculated in the same way, with no solid solutions or ternary compounds. Phonons aren't tested.", "volume_change_on_forming_from_the_solid_elements_percent": -2.3, "heat_of_formation_kJ_per_mole_of_atoms": -2.99, "energy_above_its_rivals_kJ_per_mole_of_atoms": -0.2, "rivals_lowest_mixture_by_shares_of_the_atoms": {"Ag": 0.188, "Ag5Zn8": 0.812}, "largest_move_of_an_atom_on_relaxing_angstrom": 0.0, "largest_strain_of_the_cells_shape_percent": 0.0, "passes_the_test_of_stability": true, "test_of_stability": "On relaxing, no atom moves by over 0.6 Å and the cell's shape strains by at most 12%. The crystal also lies at most 5 kJ for each mole of atoms above its rivals, or, if the compound without additives already lies above its own rivals, at most 5 kJ more than that.", "volume_cubic_angstrom_per_atom": 15.494, "density_g_per_cm3": 9.284, "structure_before_relaxing": {"cell_angstrom": [[3.156, 0.0, 0.0], [0.0, 3.156, 0.0], [0.0, 0.0, 3.156]], "symbols": ["Ag", "Zn"], "fractional_positions": [[0.0, 0.0, 0.0], [0.5, 0.5, 0.5]]}, "structure_after_relaxing": {"cell_angstrom": [[3.141, 0.0, 0.0], [0.0, 3.141, 0.0], [0.0, 0.0, 3.141]], "symbols": ["Ag", "Zn"], "fractional_positions": [[0.0, 0.0, 0.0], [0.5, 0.5, 0.5]]}, "unused_percentage": "Where the design's additive is \"none\", nothing is added, and the percentage beside it has no effect.", "run_times": ["r²SCAN relaxation of the cell, 2 runs (2 atoms): 6 to 13 s each on 4 vCPUs (AMD EPYC).", "r²SCAN bands in the DFT code (2 atoms): 9 s on 16 vCPUs (AMD EPYC)."]}